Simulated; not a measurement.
{"formula": "TiRhPdAu", "space_group": "Pmmm", "property": "orbital make-up of the electronic states", "method": {"name": "r²SCAN, with Löwdin's projections of the states", "program": "our DFT code", "known_error": "In our tests on 61 crystals, our DFT code and VASP agreed within 0.05 eV on a centre and 1 point on a share nine times in ten, but another choice of orbitals often changes a share by 10 to 60% of itself, and typically moves a centre by 0.1 eV, or by 0.3 for an early metal's d and 0.7 for a metal's p."}, "notes": ["Our DFT code projects the states on free atoms' orbitals, made orthogonal by Löwdin's method, and our own script averages over energy, so counts and shares are approximate.", "A shell's centre is the mean energy of the middle 80% of its filled states, over all its element's atoms, and its marks are the means around their 10% and 90% points. Its count includes its share of the bonds, so a formally empty shell has one too.", "Energies are from the Fermi level, and states are counted down to −12 eV, or −17 for Ti 3d. A shell may have gaps between its marks, so its centre is a mean and needn't be a level. Weight in a distant band can pull a mark far out, and the centre too.", "Densities of states are of both spins, and are converged to about 5%, except beside narrow peaks and in dips. Those at the Fermi level are averaged over about 0.1 eV, so beside a steep edge they take in its tail.", "The rest of the states lies in shells that aren't named, such as most elements' outer s, or in no orbital, as between the atoms. Most metals' empty p shells aren't projected on, so their neighbours' counts and shares take in part of that weight.", "These states are calculated without spin–orbit coupling, which would split Au 5d."], "values": {"filled_shells": {"Ti 3d": {"electrons_per_atom": 2.7, "centre_eV": -3.04, "lower_mark_eV": -6.1, "upper_mark_eV": -1.0}, "Rh 4d": {"electrons_per_atom": 8.4, "centre_eV": -2.85, "lower_mark_eV": -5.5, "upper_mark_eV": -1.2}, "Pd 4d": {"electrons_per_atom": 9.3, "centre_eV": -3.76, "lower_mark_eV": -6.1, "upper_mark_eV": -1.8}, "Au 5d": {"electrons_per_atom": 9.6, "centre_eV": -5.6, "lower_mark_eV": -6.7, "upper_mark_eV": -2.8}}, "states_at_the_fermi_level_per_eV_per_atom": 0.19, "mean_states_per_eV_per_atom_in_ranges_from_the_fermi_level": {"−1.5 to 0 eV": 0.56, "−0.3 to 0 eV": 0.099, "0 to 0.3 eV": 0.99, "0 to 1.5 eV": 1.45}, "shares_at_the_fermi_level_percent": {"Ti 3d": 64, "Rh 4d": 10, "Pd 4d": 7, "Au 5d": 4, "the rest": 15}, "states_at_the_fermi_level_per_eV_per_atom_of_its_element": {"Ti 3d": 0.48, "Rh 4d": 0.077, "Pd 4d": 0.054, "Au 5d": 0.026}}, "structure": {"cell": {"a": 3.756, "b": 3.906, "c": 4.109}, "sites": [["Ti", "1a", 0, 0, 0], ["Rh", "1f", 0.5, 0.5, 0], ["Pd", "1d", 0.5, 0, 0.5], ["Au", "1g", 0, 0.5, 0.5]], "relaxed_in": "r²SCAN", "starting_structure": "a calculated one from the Alexandria database"}, "ground_state": {"method": "r²SCAN", "program": "our DFT code", "energy_above_hull_meV_per_atom": 9, "magnetic_order": "none"}, "notes_on_the_results": {"notes": ["Within 1.5 eV of the Fermi level the density of states, per eV and atom and averaged over about 0.1 eV, is highest (2.07) at +0.55 eV. It stays above half of that from +0.18 to +1.18 eV. Within 1.5 eV of the Fermi level it is lowest (0.080) at −0.25 eV."]}, "run_times": {"this_property": ["Our DFT code, r²SCAN single point with density of states (4 atoms, 810 k-points, 4,896-point k-mesh for the density of states): 43 s on 4 vCPUs (AMD EPYC)."]}}